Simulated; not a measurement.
{"formula": "BaMgO2", "space_group": "P4/nmm", "property": "infrared spectrum", "method": {"name": "r²SCAN, from the harmonic vibrations at Γ and the Born charges", "program": "dft", "known_error": "In our tests of r²SCAN on 200 measured infrared and Raman lines of 41 crystals, half of the frequencies were within 1.6% and nine in ten within 7%, soft ones worst, but no intensity was compared with a measurement."}, "notes": ["By symmetry, the optical modes are 3A1g + B1g + 4Eg, seen in Raman spectra alone; and 3A2u + 3Eu, seen in infrared spectra alone.", "Only a few kinds of bond are examined in naming a mode's motion, so it may also stretch others.", "The lines are at their harmonic, transverse frequencies. Stability away from Γ wasn't calculated. Intensities are areas, averaged over directions and for a mole of the formula as it's written. A relative one has the largest as 100, and is null where symmetry forbids the line. Brackets give the direction of the field that is absorbed. Only the main shares of the kinetic energy are given.", "The remaining notes are on the crystal's structure and ground state.", "The gap in r²SCAN is typically 20 to 30% too narrow, by our tests."], "structure": {"origin_choice": 2, "cell": {"a": 3.935, "c": 7.799}, "sites": [["Ba", "2c", 0.25, 0.25, 0.3227], ["Mg", "2c", 0.25, 0.25, 0.921], ["O", "2a", 0.75, 0.25, 0], ["O", "2c", 0.25, 0.25, 0.6609]], "relaxed_in": "r²SCAN", "starting_structure": "a calculated one from the Alexandria database"}, "values": {"infrared_active_lines": 6, "strongest_line_cm-1": 439, "its_intensity_km_per_mol": 868, "total_intensity_km_per_mol": 2533, "highest_polar_longitudinal_frequency_cm-1": 582, "lines": [{"frequency_cm-1": 82, "symmetry": "Eg", "relative_intensity": null, "raman_active": true, "kinetic_energy": "Ba 99%"}, {"frequency_cm-1": 122, "symmetry": "Eu (⊥ c)", "relative_intensity": 38, "raman_active": false, "kinetic_energy": "O 40%, Mg 31%, Ba 29%"}, {"frequency_cm-1": 132, "symmetry": "A2u (∥ c)", "relative_intensity": 31, "raman_active": false, "kinetic_energy": "O 56%, Ba 27%, Mg 17%"}, {"frequency_cm-1": 140, "symmetry": "A1g", "relative_intensity": null, "raman_active": true, "kinetic_energy": "Ba 99%"}, {"frequency_cm-1": 159, "symmetry": "B1g", "relative_intensity": null, "raman_active": true, "kinetic_energy": "O 100%"}, {"frequency_cm-1": 199, "symmetry": "Eg", "relative_intensity": null, "raman_active": true, "kinetic_energy": "O 96%"}, {"frequency_cm-1": 217, "symmetry": "Eu (⊥ c)", "relative_intensity": 58, "raman_active": false, "kinetic_energy": "O 87%"}, {"frequency_cm-1": 320, "symmetry": "A1g", "relative_intensity": null, "raman_active": true, "kinetic_energy": "Mg 57%, O 43%"}, {"frequency_cm-1": 351, "symmetry": "Eg", "relative_intensity": null, "raman_active": true, "kinetic_energy": "Mg 89%"}, {"frequency_cm-1": 425, "symmetry": "A2u (∥ c)", "relative_intensity": 59, "raman_active": false, "kinetic_energy": "O 57%, Mg 43%", "motion": "stretches Mg–O"}, {"frequency_cm-1": 439, "symmetry": "Eu (⊥ c)", "relative_intensity": 100, "raman_active": false, "kinetic_energy": "O 56%, Mg 44%", "motion": "stretches Mg–O"}, {"frequency_cm-1": 478, "symmetry": "A1g", "relative_intensity": null, "raman_active": true, "kinetic_energy": "O 57%, Mg 43%", "motion": "stretches Mg–O"}, {"frequency_cm-1": 482, "symmetry": "A2u (∥ c)", "relative_intensity": 5, "raman_active": false, "kinetic_energy": "O 70%, Mg 28%"}, {"frequency_cm-1": 550, "symmetry": "Eg", "relative_intensity": null, "raman_active": true, "kinetic_energy": "O 93%", "motion": "stretches Mg–O"}]}, "ground_state": {"method": "r²SCAN", "program": "dft", "energy_above_hull_meV_per_atom": 35, "magnetic_order": "none"}, "notes_on_the_results": {"notes": ["The Born charges, as means over directions and each element's atoms, are 2.68 for Ba, 1.91 for Mg and −2.30 for O."]}, "run_times": {"this_property": ["r²SCAN DFPT Γ-point phonons, permittivity and Born charges with their ground state (8 atoms, 64 k-points, further k-points of its own for the field's response): 36 s on 4 vCPUs (AMD EPYC)."]}}